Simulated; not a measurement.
{"series": "The residual resistivity of PtSi (MnP type) with Si on sites of Pt", "what_changes": "their number", "about": "These values are gathered from the members' own records, and the series may have further members that aren't given here. A pair of members is compared in the methods that have both. The methods disagree on it if two put it in opposite orders, each by more than any stated margin, and it's otherwise too close to tell if one is within that margin. Signs are counted likewise. A percentage is null where the mean size is within the margin. Agreement between methods doesn't show that they're right.", "quantities": [{"quantity": "the residual resistivity, in µΩ·cm", "methods_and_checks": ["The Kubo–Greenwood formula on plane-wave DFT in VASP, with our own extrapolation from an added scattering rate η to none, in three random supercells of about 200 sites, with their atoms at rest after relaxations by a learned potential and then PBEsol. The cells' scatter leaves a value unsure by several per cent or more, in all the methods alike, so close members' order is unsure. We didn't calculate whether a crystal would hold so much disorder. We compared about 680 of our results with about 3 defects for each 100 sites, in PBEsol, with the dilute limit by another method and program, which they needn't match exactly. In hosts with ample carriers, about 530 defects with no spin gave a median of 0.99 times that limit, with four fifths between 0.78 and 1.22 times, and all between 0.3 and 2.5. Another 70 weak scatterers, whose limit is under 5 µΩ·cm, gave 0.8 to 2.3 times, and 34 that were run with spin 0.2 to 1.9. In semimetals and other hosts with few carriers, 46 gave 0.1 to 3.3 times. That leaves out the cases that we call unresolved and ten whose guests lay in another place, and no larger amount was compared. The functionals share these errors, so their spread is no bound on them. This method narrowly passed its lab check on crystals. r²SCAN (or PBEsol, for three with moments) was off by a factor of 1.32 on average, where our limit for passing is 1.35, against the measured residual resistivities of 21 crystals with 2 to 26% of vacancies or solutes. It gave 0.6 to 1.3 times the measured value, but 3.5 times for one nitride whose perfect crystal is unstable. It put in the right order all ten pairs that differ only in amount, and whose measured values differ by over 20%. None had interstitials or exchanged atoms, and none was of NiAl, TiN, Ru, Mo, Rh or Ir."], "members": [{"member": "3.0 for each 100 of all its sites, which is 6% of its Pt sites", "note": "Even with no defects, the shaken crystal's atoms ended 0.10 Å (rms) from the sites that another functional gave, so the host is unstable, or its structure depends on the functional. Its own distortion is in these values and in the perfect crystal's. In our other runs, in r²SCAN, this crystal distorted throughout a point defect's cell, so part of the value may come from the host's own distortion. In the relaxation up to 4 of a cell's atoms on sites moved by over 0.6 Å, so many of its defects may have changed their form, and the name says only how they began.", "r²SCAN": 96.9, "PBEsol": 99.0, "LDA": 99.4}, {"member": "6.0 for each 100 of all its sites, which is 12% of its Pt sites", "note": "Even with no defects, the shaken crystal's atoms ended 0.10 Å (rms) from the sites that another functional gave, so the host is unstable, or its structure depends on the functional. Its own distortion is in these values and in the perfect crystal's. In our other runs, in r²SCAN, this crystal distorted throughout a point defect's cell, so part of the value may come from the host's own distortion. In the relaxation up to 6 of a cell's atoms on sites moved by over 0.6 Å, so many of its defects may have changed their form, and the name says only how they began.", "r²SCAN": 162.0, "PBEsol": 156.0, "LDA": 156.0}, {"member": "12.0 for each 100 of all its sites, which is 24% of its Pt sites", "note": "Even with no defects, the shaken crystal's atoms ended 0.10 Å (rms) from the sites that another functional gave, so the host is unstable, or its structure depends on the functional. Its own distortion is in these values and in the perfect crystal's. In our other runs, in r²SCAN, this crystal distorted throughout a point defect's cell, so part of the value may come from the host's own distortion. In the relaxation up to 20% of a cell's atoms on sites moved by over 0.6 Å, so the lattice has partly rebuilt itself, and the name says only how it began. A cell changed its shape by 6%, which a film's surroundings might not allow. A relaxation stopped early, with forces of up to 0.27 eV/Å and pressures of up to 0.3 GPa.", "r²SCAN": 217.0, "PBEsol": 204.0, "LDA": 203.0}], "agreement": {"margin": 2.0, "all methods": {"on_each_member's_sign": {"agree": 3, "disagree": 0}, "on_each_pair's_order": {"agree": 3, "disagree": 0}}, "PBEsol against r²SCAN": {"on_each_member's_sign": {"agree": 3, "disagree": 0}, "on_each_pair's_order": {"agree": 3, "disagree": 0}, "mean_difference": -5.63, "mean_absolute_difference_as_percent_of_the_mean_size": 4.4, "mean_absolute_difference_in_changes_between_members_as_percent_of_their_mean_size": 12.6}, "LDA against r²SCAN": {"on_each_member's_sign": {"agree": 3, "disagree": 0}, "on_each_pair's_order": {"agree": 3, "disagree": 0}, "mean_difference": -5.83, "mean_absolute_difference_as_percent_of_the_mean_size": 4.7, "mean_absolute_difference_in_changes_between_members_as_percent_of_their_mean_size": 13.7}}}]}